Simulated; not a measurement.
{"formula": "K2Li14Pb3O14", "space_group": "Immm", "property": "spin–orbit splittings at the band edges", "method": {"name": "r²SCAN with spin–orbit coupling", "program": "dft", "known_error": "In our tests on 11 semiconductors with no atom heavier than tellurium, r²SCAN's split-off energies were typically 5% under the measured ones (in Carrier and Wei, arXiv:cond-mat/0403409), while its gaps are usually too narrow, and its spin splittings have had only one test against measurement (Sakano et al., arXiv:1205.3005)."}, "notes": ["The bands, and so the gap, were made self-consistent with spin–orbit coupling, with no atom moved.", "The crystal has an inversion, which with time reversal keeps every level twofold, so no band's spins are split.", "Coordinates of k are in the reciprocal axes of the conventional cell.", "The remaining notes are on the crystal's structure and ground state.", "The gap in r²SCAN is typically 20 to 30% too narrow, by our tests."], "values": {"r²SCAN_gap_without_the_coupling_eV": 2.57, "r²SCAN_gap_with_the_coupling_eV": 2.57, "valence_top_at": "zone-boundary point k = (0.5, 0.5, 0.5)", "conduction_bottom_at": "Γ", "valence_spin_splitting_meV": 0, "valence_spin_splitting_coefficient_α_eV_Å": 0, "conduction_spin_splitting_meV": 0, "conduction_spin_splitting_coefficient_α_eV_Å": 0}, "structure": {"cell": {"a": 7.247, "b": 7.946, "c": 12.783}, "sites": [["K", "4e", 0.2548, 0, 0], ["Li", "4g", 0, 0.3422, 0], ["Li", "8l", 0, 0.3553, 0.2699], ["Li", "16o", 0.2271, 0.3432, 0.1341], ["Pb", "2c", 0.5, 0.5, 0], ["Pb", "4i", 0, 0, 0.2277], ["O", "4f", 0.2044, 0.5, 0], ["O", "8l", 0, 0.1873, 0.3728], ["O", "8l", 0, 0.2162, 0.127], ["O", "8m", 0.292, 0, 0.2494]], "relaxed_in": "r²SCAN", "starting_structure": "a calculated one from the Materials Project"}, "ground_state": {"method": "r²SCAN", "program": "dft", "energy_above_hull_meV_per_atom": 0, "magnetic_order": "none"}, "notes_on_the_results": {"notes": ["Without the coupling, neither edge is a threefold level that lies clear of the other bands, so no split-off energy is given."]}, "run_times": {"this_property": ["r²SCAN+SOC single point with band energies (33 atoms, 32 k-points, with a search for the band edges over many further k-points): 31 s on 16 vCPUs (AMD EPYC)."]}}